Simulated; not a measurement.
{"formula": "PdZnAl4", "space_group": "I4_1/amd", "property": "relaxed structure and formation energy", "method": {"name": "r²SCAN", "program": "dft", "known_error": "On alloys and other crystals with few anions or none in our tests, it missed measured formation enthalpies by 0.05 eV per atom and volumes by 1.5% on average. Its competing phases and elements may have used any of our builds. Put on one zero, their energies agreed within 0.13 meV per atom in nine of ten, but about one magnetic run in fifty ended in another state."}, "notes": ["The hull is built from a list of measured and predicted phases of these elements, in the same method. Most of those were relaxed by a learned potential and then loosely by DFT, which in a few left the potential's cell as it was.", "In our tests the cohesive energies of 22 transition metals missed by 0.4 eV per atom on average, and a compound carries its elements' errors in proportion.", "The states at the Fermi level are averaged over about 0.1 eV.", "The formation energy is relative to fcc Pd (ferromagnetic in r²SCAN, unlike the real metal; the moments lower that metal by about 10 meV per Pd atom), hcp Zn and fcc Al.", "Our list of phases has no other structure of this formula, so none was compared."], "structure": {"origin_choice": 2, "cell": {"a": 5.896, "c": 11.837}, "sites": [["Pd", "4a", 0, 0.75, 0.125], ["Zn", "4b", 0, 0.25, 0.375], ["Al", "16f", 0.2457, 0, 0]], "relaxed_in": "r²SCAN", "before_relaxation": {"source": "a calculated one from the Alexandria database", "space_group": "Fddd", "origin_choice": 2, "cell": {"a": 6.153, "b": 9.489, "c": 13.64}, "sites": [["Pd", "8a", 0.125, 0.125, 0.125], ["Zn", "8b", 0.125, 0.125, 0.625], ["Al", "32h", 0.1211, 0.3671, 0.0281]]}}, "values": {"formation_energy_eV_per_atom": -0.349, "energy_above_hull_meV_per_atom": 0, "cohesive_energy_eV_per_atom": 3.67, "band_gap_eV": 0.0, "states_at_fermi_level_per_eV_per_atom": 0.29, "unenhanced_sommerfeld_coefficient_mJ_per_K2_per_mol_of_atoms": 0.7, "density_g_per_cm3": 4.52, "volume_Å3_per_atom": 17.14, "magnetic_order": "none", "dimensions_of_bonding": 3, "is_polar": false, "nearest_neighbours_Å": {"Pd–Al": 2.54, "Zn–Al": 2.57}, "neighbours": {"Pd": "8 Al at 2.54 Å [cube]", "Zn": "8 Al at 2.57 Å [cube]", "Al": "2 Pd at 2.54 Å, 2 Zn at 2.57 Å and 6 Al at 2.90 to 3.00 Å"}, "lowest_mixture_of_other_formulas": [{"formula": "PdZn2Al6", "space_group": "Immm", "share_of_atoms": 0.75, "formation_energy_eV_per_atom": -0.232, "structure_is_by_analogy": true}, {"formula": "Pd8Al21", "space_group": "I4_1/a", "share_of_atoms": 0.134, "formation_energy_eV_per_atom": -0.556, "structure_is_from": "the Materials Project"}, {"formula": "Pd2Al3", "space_group": "P-3m1", "share_of_atoms": 0.116, "formation_energy_eV_per_atom": -0.804, "structure_is_from": "the Materials Project"}], "energy_above_that_mixture_meV_per_atom": -8}, "notes_on_the_results": {"notes": ["DFT reaches this structure both by itself and after a learned potential has taken the relaxation's first steps. No distortion of lower symmetry was looked for, except any that an order of spins or orbitals brings, so the crystal may be unstable against one.", "The crystal's relaxation began in space group Fddd with 12 atoms in the primitive cell, and ended within 0.03 Å of the higher symmetry of space group I4_1/amd.", "The relaxed crystal is itself among the listed phases, one built by analogy with a form of PtZnAl₄.", "No lower state came from starting with parallel spins.", "Its electrons could fill whole bands, but these overlap the next by at least 1.99 eV."]}, "run_times": {"relaxation_and_ground_state": ["The learned potential PET-MAD, first guess at the structure, which DFT may not use (12 atoms): 10 s on 4 vCPUs (AMD EPYC).", "r²SCAN single point, 6 runs (12 atoms): from 13 s (147 k-points, light settings) to 28 s (432 k-points) on 4 vCPUs (Intel Xeon), summing to 1.9 min.", "r²SCAN relaxation, 3 runs (12 atoms): from 8 s (200 k-points, 4 steps) to 11 s (200 k-points, 6 steps) on 16 vCPUs (Intel Xeon), summing to 27 s.", "r²SCAN relaxation, 2 runs (12 atoms): 19 s (75 k-points, 3 steps) and 60 s (84 k-points, 12 steps) on 4 vCPUs (Intel Xeon).", "r²SCAN single point with band energies (12 atoms, 245 k-points, bands at 105 k-points): 10 s on 16 vCPUs (Intel Xeon).", "Together these used 23 vCPU-minutes."]}}